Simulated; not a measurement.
{"formula": "C5H5ClCuN2O3", "space_group": "C2/c", "property": "electric field gradients and quadrupole couplings", "method": {"name": "r²SCAN+rVV10", "program": "dft", "known_error": "In our tests on 74 crystals, none a known magnet or with a U, 83 quadrupole couplings lay typically 10% from the measured ones, but small ones can be far off, and in four salts with nearly degenerate d orbitals Fe's Mössbauer splittings were mostly 1.6 to 3 times too large."}, "notes": ["The gradients are for atoms at rest. Vzz is the tensor's principal value of largest size. A coupling is the size of eQVzz/h, for the isotope's tabulated quadrupole moment Q (Stone, IAEA, INDC(NDS)-0833, 2021). A site's number counts its element's sites in the structure's order.", "The gradients are those of the magnetic state, whose order, uneven filling of the orbitals or slight distortion can give a site a gradient or an asymmetry that the structure's symmetry forbids. Where it makes a site's atoms differ, the largest is given. An NQR line leaves out the hyperfine field of that order, which would split it.", "Our tests had no ²H, and no ¹⁴N in a molecule. Where water or a CH₃, NH₃ or NH₄ group turns, a measured coupling is an average, and can be far smaller.", "The remaining notes are on the crystal's structure and ground state.", "r²SCAN binds monovalent Cu in oxides too weakly against divalent Cu and the metal, by about 0.1 eV for each Cu atom in our test against measurement. So it makes Cu₂O unstable against CuO and Cu, though the real one is stable. r²SCAN binds monovalent Cu in halides too weakly against divalent Cu and the metal, by 0.3 to 0.5 eV for each Cu atom in our tests against measurement. So it makes the real CuCl, CuBr and CuI unstable, and halides with less Cu too stable.", "Without a U, the gap in r²SCAN+rVV10 of a compound with moments on an open d shell can be several times too narrow.", "r²SCAN+rVV10 can choose the wrong magnetic order, or give one to a crystal that really has none."], "caution": "Some of these results are doubtful; see the notes after them.", "values": {"sites": {"Cu": {"Vzz_1e21_V_per_m2": -12.8, "asymmetry": 0.19, "Vzz_axis": "towards a neighbouring O", "isotope": "63Cu", "quadrupole_coupling_size_MHz": 68.2, "highest_NQR_line_MHz": 34.3}, "C1": {"Vzz_1e21_V_per_m2": 3.41, "asymmetry": 0.95}, "C2": {"Vzz_1e21_V_per_m2": 3.14, "asymmetry": 0.95}, "C3": {"Vzz_1e21_V_per_m2": 2.57, "asymmetry": 0.82}, "C4": {"Vzz_1e21_V_per_m2": 3.3, "asymmetry": 0.83}, "C5": {"Vzz_1e21_V_per_m2": 3.27, "asymmetry": 0.39}, "O1": {"Vzz_1e21_V_per_m2": 10.2, "asymmetry": 0.68, "isotope": "17O", "quadrupole_coupling_size_MHz": 6.29, "highest_NQR_line_MHz": 1.75}, "O2": {"Vzz_1e21_V_per_m2": -13.0, "asymmetry": 0.3, "isotope": "17O", "quadrupole_coupling_size_MHz": 8.05, "highest_NQR_line_MHz": 2.37}, "O3": {"Vzz_1e21_V_per_m2": -13.0, "asymmetry": 0.82, "isotope": "17O", "quadrupole_coupling_size_MHz": 8.07, "highest_NQR_line_MHz": 2.2}, "N1": {"Vzz_1e21_V_per_m2": -6.53, "asymmetry": 0.42, "isotope": "14N", "quadrupole_coupling_size_MHz": 3.23, "highest_NQR_line_MHz": 2.76}, "N2": {"Vzz_1e21_V_per_m2": -6.65, "asymmetry": 0.38, "isotope": "14N", "quadrupole_coupling_size_MHz": 3.29, "highest_NQR_line_MHz": 2.77}, "H1": {"Vzz_1e21_V_per_m2": 2.69, "asymmetry": 0.06, "isotope": "2H", "quadrupole_coupling_size_MHz": 0.186, "highest_NQR_line_MHz": 0.142}, "H2": {"Vzz_1e21_V_per_m2": 2.63, "asymmetry": 0.07, "isotope": "2H", "quadrupole_coupling_size_MHz": 0.182, "highest_NQR_line_MHz": 0.14}, "H3": {"Vzz_1e21_V_per_m2": 2.73, "asymmetry": 0.05, "isotope": "2H", "quadrupole_coupling_size_MHz": 0.189, "highest_NQR_line_MHz": 0.144}, "H4": {"Vzz_1e21_V_per_m2": 3.33, "asymmetry": 0.13, "isotope": "2H", "quadrupole_coupling_size_MHz": 0.23, "highest_NQR_line_MHz": 0.18}, "H5": {"Vzz_1e21_V_per_m2": 3.61, "asymmetry": 0.12, "isotope": "2H", "quadrupole_coupling_size_MHz": 0.25, "highest_NQR_line_MHz": 0.195}, "Cl": {"Vzz_1e21_V_per_m2": 14.1, "asymmetry": 0.24, "isotope": "35Cl", "quadrupole_coupling_size_MHz": 27.9, "highest_NQR_line_MHz": 14.1}}}, "structure": {"cell": {"a": 17.973, "b": 6.124, "c": 13.295, "beta": 104.48}, "sites": [["Cu", "8f", 0.1168, 0.0653, 0.1432], ["C", "8f", 0.0838, 0.2027, 0.9203], ["C", "8f", 0.0896, 0.1714, 0.8193], ["C", "8f", 0.1373, 0.1355, 0.4642], ["C", "8f", 0.1395, 0.1718, 0.3619], ["C", "8f", 0.1691, 0.2921, 0.5509], ["O", "8f", 0.1624, 0.2289, 0.64], ["O", "8f", 0.2002, 0.4622, 0.5327], ["O", "8f", 0.2321, 0.2052, 0.1719], ["N", "8f", 0.1087, 0.0494, 0.9919], ["N", "8f", 0.1165, 0.0166, 0.2907], ["H", "8f", 0.0598, 0.35, 0.9444], ["H", "8f", 0.0738, 0.299, 0.7611], ["H", "8f", 0.1609, 0.3241, 0.3385], ["H", "8f", 0.227, 0.3404, 0.131], ["H", "8f", 0.2333, 0.2683, 0.76], ["Cl", "8f", 0.0377, 0.3508, 0.1321]], "relaxed_in": "r²SCAN+rVV10", "starting_structure": "a measured one from the Crystallography Open Database"}, "ground_state": {"method": "r²SCAN+rVV10", "program": "dft", "energy_above_hull_meV_per_atom": 198, "magnetic_order": "antiferromagnetic", "kind_of_order_is_decided_in_this_method": false}, "notes_on_the_results": {"notes": ["By Löwdin's projections, Cu's d orbitals hold 9.33 electrons, and dxy + dx²−y² − (dxz + dyz)/2 − dz² is −0.55, with z along the axis of Vzz. These counts move charge from anions to cations, so they compare only between sites with like neighbours, and to about 0.03 electron. A positive imbalance makes Vzz more positive, but uneven p orbitals, which aren't counted, often outweigh it.", "Where the asymmetry is near 1, Vzz's sign and axis say little.", "The remaining notes are on the crystal's structure and ground state.", "Its volume ends 6% smaller than in the measured structure from which it began. The calculation leaves out thermal and zero-point expansion.", "The magnetic order is undecided, since the lowest states are too close to rank with confidence.", "The gap depends on the order: in r²SCAN+rVV10 and on the same k-points, another state, with a net moment of 0.5 μB per formula unit, has a gap that is 0.06 eV narrower."]}, "run_times": {"this_property": ["r²SCAN+rVV10 single point with electric field gradients (68 atoms, 60 k-points, spin-polarised): 2.5 min on 16 vCPUs (AMD EPYC).", "r²SCAN+rVV10 single point (68 atoms, 60 k-points, spin-polarised): 2.5 min on 16 vCPUs (AMD EPYC).", "Together these used 80 vCPU-minutes."]}}